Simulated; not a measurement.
{"formula": "Ra2ZnN2", "space_group": "I4/mmm", "property": "refractive index and optical absorption", "method": {"name": "r²SCAN by independent particles, moved to HSE06's gap, without excitons, local fields, phonons or spin–orbit coupling", "program": "dft", "known_error": "In our tests on 54 crystals with direct gaps over 1.2 eV, it missed the refractive index measured below the gap by 3% on average, while Abbe numbers were about a quarter too high, and absorption near the edge was often only half the measured."}, "notes": ["The onsets share the error of HSE06's gap. In our tests on 150 semiconductors to which it gave 1 to 4 eV, HSE06 missed the measured gap by 0.3 eV on average, and was up to about 1 eV too narrow in ionic ones.", "Coordinates of k are in the reciprocal axes of the conventional cell.", "The remaining notes are on the crystal's structure and ground state.", "Nearly all the compounds of Ra from which the hull is built are copies of like elements' compounds, so a missing competing phase is likelier than usual."], "caution": "Some of these results are doubtful; see the notes after them.", "structure": {"cell": {"a": 4.31, "c": 13.146}, "sites": [["Ra", "4e", 0, 0, 0.3457], ["Zn", "2a", 0, 0, 0], ["N", "4e", 0, 0, 0.1385]], "relaxed_in": "r²SCAN", "starting_structure": "a guess, made by putting other elements into another crystal's structure, with its cell estimated from like compounds, by learned potentials and a fit to DFT's volumes"}, "values": {"refractive_index_at_long_wavelengths": 2.47, "electronic_permittivity": 6.11, "refractive_index_at_589_nm": 2.74, "refractive_index_at_589_nm_by_polarisation": {"across c": 2.63, "along c": 2.97}, "birefringence_at_long_wavelengths": 0.547, "birefringence_at_589_nm": 0.34, "abbe_number": null, "onset_of_direct_absorption_at_1_per_μm_eV": 1.56, "onset_above_band_gap_eV": 0.5, "onset_of_direct_absorption_at_10_per_μm_eV": 2.49, "direct_absorption_at_589_nm_per_μm": 6.1, "efficiency_of_an_ideal_solar_cell_0.5_μm_thick_by_direct_absorption_percent": 18.8}, "ground_state": {"method": "r²SCAN", "program": "dft", "energy_above_hull_meV_per_atom": 0, "magnetic_order": "none"}, "notes_on_the_results": {"notes": ["Every transition is moved up by 0.52 eV, which makes the least direct gap 1.20 eV, as in HSE06. The band gap in HSE06 is 1.06 eV, and without phonons nothing is absorbed between the two.", "The transition across r²SCAN's least direct gap, at the zone-boundary point k = (0.5, 0.5, 0), is forbidden or nearly so: its Kane energy 2|p|²/m is under 0.01 eV. No transition at that point up to 3.0 eV higher has a mean Kane energy of 1 eV.", "Direct absorption that is under 1 per μm, but can still matter in a thick piece, begins at the least direct gap of 1.20 eV.", "Some polarisation reaches 1 per μm at 1.54 eV, and at 2.10 eV all of them do, a spread of 0.56 eV. By axis, it is first reached at 2.10 eV across c and 1.54 eV along c.", "Up to 8 eV, the mean ε₂, smoothed by 0.1 eV, has peaks of 7.6 at 3.9 eV, 5.3 at 5.9 eV and 5.5 at 7.0 eV.", "Light of 589 nm lies above the direct gap, so the index there is the real part of a complex one, which we haven't tested and which can change fast with the wavelength. The mean index rises by 0.0548 from 656 to 486 nm, for an Abbe number of 31.8, which doesn't count, since the crystal absorbs at or near those wavelengths.", "Sunlight (AM1.5G) offers 45.1 mA/cm² above the band gap of 1.06 eV, of which a film 500 nm thick on a mirror, with no reflection at its front, absorbs 27.0 by direct transitions. With only the radiative loss of a perfect absorber with that gap, a film's efficiency would be 18.8%.", "Spin–orbit coupling, which is left out, narrows the least direct gap by 0.17 eV, and may move the onsets by as much. The absorption at 589 nm could then be much stronger.", "The remaining notes are on the crystal's structure and ground state.", "At its size, the gap in r²SCAN is typically 20 to 40% too narrow, by our tests, and can be under half the real one."]}, "run_times": {"this_property": ["HSE06 single point with band energies (5 atoms, 147 k-points, bands at 3 k-points): 12 s on 16 vCPUs (Intel Xeon).", "r²SCAN single point with independent-particle optics, 2 runs (5 atoms, 256 k-points): 17 s (1 k-point for the optics, 19 empty bands) and 2.5 min (34 empty bands, k·p interpolation between the k-points) on 4 vCPUs (Intel Xeon).", "Together these used 14 vCPU-minutes."]}}